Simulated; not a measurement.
{"material": "amorphous Mg₀.₆Al₀.₄O₁.₂ on GaN", "family": "amorphous insulators on GaN and silicon carbide", "design": {"channel": "GaN", "host": "Mg", "guest": "Al", "share": 0.4, "nitrogen": 0}, "what": "one cell of amorphous Mg₀.₆Al₀.₄O₁.₂", "formula": "Al24Mg36O72", "method": "Quenched from the melt with the learned potential PET-MAD, which also gave the vibrations, and relaxed with its cell in r²SCAN (our DFT code). The gap with vibrations is from one snapshot, so its difference from the gap at rest is noisy. A gap is at Γ. It passes over one filled level for every 20 anions, and up to as many empty ones that are spread over fewer than ten atoms. The optical permittivity is from r²SCAN in VASP.", "check_against_measurements": {"summary": "Barriers for holes were compared with 18 photoemission values from three groups, mostly of simple oxides on GaN. A change of insulator within one group's values was 0.63 eV off, against 1.03 eV for predicting no change, but among the metal oxides alone it was hardly better than predicting no change. Barriers for electrons failed the same check (1.6 eV off, no better than no change), and oxynitrides, the interface's own dipole and the other properties are unchecked.", "properties": {"barrier for holes": {"bar": "missed, with an error in a change of 0.63 eV, where 0.5 was allowed and predicting no change gives 1.03", "least_change_taken_as_resolved": "0.65 eV"}}, "failed": {"barrier for electrons": "an error in a change of 1.63 eV, against a bar of 0.50 and 1.60 for predicting no change"}}, "known_limit": "Against 12 measured cases on GaN and SiC, ten of this method's conduction edges were within about 0.8 eV, as often high as low. MgO's was about 3 eV too low, and that of an oxide of Al and Ti 1.5 eV too high. So a change in the barrier for electrons between insulators was no better than predicting none.", "caveats": ["By our own rule, a cell is partly crystallised if its cations' strongest Bragg peak is over half a perfect crystal's. Glassy ones have 0.15 to 0.4 of it, and some lie between.", "The hybrid's gaps of these glasses can miss those of real films by about 2 eV either way. Silica's is 9.9 eV against a measured 8.9 (Afanas'ev and Stesmans, 2000), and MgO's barriers on GaN are 2.3 eV for holes and 0.1 for electrons, against a measured 1.2 and 2.8 (Supardan and colleagues, 2019)."], "quench_ps": 14.7, "partly_crystallised": false, "density_g_cm3": 2.844, "optical_permittivity_zz": 2.712, "gap_ev": {"r2scan": 3.827, "hse06": 4.848, "dielectric_dependent_pbe0": 6.719, "dielectric_dependent_pbe0_with_vibrations": 6.356}, "cations": {"Al": {"anions_around": 4.125, "median_bond_angstrom": 1.771}, "Mg": {"anions_around": 4.611, "median_bond_angstrom": 2.028}}, "largest_force_left_ev_angstrom": 0.033, "structure_from_learned_potential": {"lattice_angstrom": [[11.688, 0.0, 0.0], [0.0, 11.688, 0.0], [0.0, 0.0, 11.688]], "sites_fractional": [["Mg", 0.7905, 0.8434, 0.623], ["O", 0.9435, 0.6081, 0.1356], ["Al", 0.0467, 0.6684, 0.0469], ["O", 0.3444, 0.4989, 0.8738], ["O", 0.6109, 0.3585, 0.9937], ["O", 0.8851, 0.9195, 0.7683], ["Mg", 0.42, 0.0637, 0.8511], ["O", 0.2214, 0.7812, 0.4061], ["O", 0.8831, 0.9583, 0.5095], ["Al", 0.352, 0.0312, 0.5841], ["Mg", 0.6066, 0.0042, 0.7107], ["O", 0.793, 0.5035, 0.4137], ["Al", 0.2728, 0.857, 0.7808], ["Mg", 0.8261, 0.7814, 0.8695], ["Mg", 0.681, 0.1111, 0.2477], ["Al", 0.073, 0.5018, 0.6304], ["Al", 0.4746, 0.2395, 0.6564], ["O", 0.125, 0.8709, 0.791], ["O", 0.9724, 0.6892, 0.3977], ["Mg", 0.2828, 0.3891, 0.7518], ["O", 0.8035, 0.2786, 0.5507], ["Al", 0.1438, 0.2215, 0.2623], ["Al", 0.6215, 0.9453, 0.0021], ["Al", 0.3989, 0.598, 0.7569], ["Al", 0.1197, 0.6663, 0.4147], ["O", 0.2833, 0.9086, 0.6391], ["O", 0.838, 0.325, 0.798], ["Mg", 0.5137, 0.3579, 0.3828], ["O", 0.3345, 0.9171, 0.2172], ["O", 0.4878, 0.6897, 0.8513], ["O", 0.1241, 0.2533, 0.9362], ["Al", 0.8856, 0.4719, 0.135], ["O", 0.3996, 0.978, 0.4521], ["O", 0.9186, 0.3821, 0.2546], ["Mg", 0.0395, 0.4228, 0.3628], ["O", 0.4106, 0.6781, 0.5119], ["O", 0.7477, 0.104, 0.7046], ["O", 0.6088, 0.3018, 0.6834], ["O", 0.3083, 0.7129, 0.0128], ["Mg", 0.6845, 0.5411, 0.2901], ["Al", 0.287, 0.565, 0.997], ["Mg", 0.8986, 0.0449, 0.6485], ["Mg", 0.5799, 0.7162, 0.5581], ["O", 0.0004, 0.5663, 0.7444], ["O", 0.2514, 0.0778, 0.8164], ["Mg", 0.2654, 0.7398, 0.5778], ["Mg", 0.2684, 0.7646, 0.1709], ["Mg", 0.6454, 0.337, 0.1677], ["O", 0.5371, 0.5936, 0.0488], ["O", 0.8562, 0.1326, 0.3351], ["O", 0.2732, 0.1456, 0.2868], ["O", 0.3423, 0.4348, 0.3841], ["O", 0.3779, 0.1682, 0.9981], ["O", 0.024, 0.1437, 0.6793], ["Mg", 0.0912, 0.9454, 0.1593], ["Al", 0.8391, 0.4249, 0.5318], ["Mg", 0.1515, 0.0357, 0.6939], ["O", 0.3547, 0.4966, 0.6447], ["O", 0.3999, 0.2765, 0.7814], ["O", 0.1332, 0.3714, 0.6841], ["O", 0.5947, 0.0312, 0.8807], ["Mg", 0.6154, 0.4599, 0.6246], ["O", 0.7369, 0.4835, 0.133], ["Mg", 0.3268, 0.0716, 0.1432], ["O", 0.7665, 0.689, 0.2885], ["Mg", 0.4636, 0.3074, 0.9309], ["Al", 0.2544, 0.4633, 0.2617], ["Mg", 0.9977, 0.2485, 0.8118], ["O", 0.7598, 0.8967, 0.9692], ["Mg", 0.097, 0.2484, 0.5698], ["Mg", 0.9311, 0.7393, 0.2409], ["O", 0.0769, 0.9925, 0.3245], ["O", 0.1243, 0.2775, 0.4039], ["Al", 0.5489, 0.9513, 0.4569], ["O", 0.099, 0.7725, 0.1488], ["O", 0.9715, 0.9666, 0.0489], ["O", 0.1736, 0.3551, 0.1933], ["O", 0.2778, 0.704, 0.7495], ["O", 0.5497, 0.5964, 0.6866], ["O", 0.7186, 0.5698, 0.8881], ["O", 0.5482, 0.49, 0.4789], ["O", 0.9841, 0.737, 0.9256], ["Mg", 0.7287, 0.1811, 0.442], ["O", 0.5426, 0.4625, 0.2442], ["Al", 0.4278, 0.779, 0.9514], ["Al", 0.7516, 0.2572, 0.6937], ["Al", 0.9313, 0.9964, 0.3697], ["Mg", 0.852, 0.4962, 0.7926], ["O", 0.7746, 0.4925, 0.6459], ["O", 0.1439, 0.6189, 0.5584], ["O", 0.9286, 0.3952, 0.0143], ["O", 0.9882, 0.4357, 0.5225], ["O", 0.8987, 0.1469, 0.9162], ["Al", 0.8299, 0.6483, 0.4224], ["Mg", 0.5019, 0.8539, 0.2021], ["O", 0.655, 0.0357, 0.4007], ["Al", 0.6489, 0.5074, 0.0087], ["O", 0.4639, 0.0842, 0.6738], ["O", 0.6506, 0.9899, 0.1444], ["Al", 0.233, 0.1483, 0.9448], ["O", 0.0225, 0.1861, 0.1808], ["O", 0.4146, 0.6966, 0.2356], ["O", 0.5229, 0.8432, 0.0417], ["Al", 0.6262, 0.6562, 0.8007], ["Mg", 0.7254, 0.8411, 0.3571], ["O", 0.441, 0.2605, 0.5124], ["O", 0.8638, 0.8982, 0.2705], ["Al", 0.8902, 0.2355, 0.2284], ["O", 0.3803, 0.8976, 0.8722], ["O", 0.7143, 0.7624, 0.7525], ["Mg", 0.0903, 0.6963, 0.7938], ["O", 0.7452, 0.7368, 0.5058], ["O", 0.2353, 0.1232, 0.5581], ["Mg", 0.0076, 0.9068, 0.898], ["Mg", 0.0954, 0.3853, 0.0389], ["Mg", 0.2953, 0.2357, 0.4369], ["Mg", 0.0192, 0.1262, 0.028], ["Mg", 0.2434, 0.9765, 0.3597], ["O", 0.5542, 0.8332, 0.3613], ["Mg", 0.8228, 0.9472, 0.1157], ["O", 0.5949, 0.8923, 0.589], ["Al", 0.4639, 0.5689, 0.1733], ["O", 0.7739, 0.2207, 0.1318], ["O", 0.6339, 0.2576, 0.3178], ["Mg", 0.8082, 0.2811, 0.9694], ["Al", 0.4035, 0.5236, 0.5035], ["O", 0.1368, 0.5528, 0.0008], ["O", 0.1473, 0.5509, 0.3205], ["O", 0.1819, 0.0595, 0.058], ["Mg", 0.7915, 0.0335, 0.8599], ["O", 0.3289, 0.5081, 0.1347], ["Mg", 0.3917, 0.7741, 0.3802]]}, "structure_after_r2scan": {"lattice_angstrom": [[11.799, -0.111, -0.035], [-0.111, 11.25, 0.372], [-0.035, 0.372, 11.775]], "sites_fractional": [["Mg", 0.7473, 0.875, 0.5981], ["O", 0.9521, 0.6123, 0.1487], ["Al", 0.0553, 0.6669, 0.0553], ["O", 0.346, 0.4735, 0.879], ["O", 0.5935, 0.3872, 0.9924], ["O", 0.9044, 0.9153, 0.7935], ["Mg", 0.4284, 0.0804, 0.8534], ["O", 0.2064, 0.8011, 0.41], ["O", 0.8854, 0.9684, 0.5126], ["Al", 0.3542, 0.0319, 0.5886], ["Mg", 0.5668, 0.9378, 0.7412], ["O", 0.7868, 0.5094, 0.4135], ["Al", 0.2945, 0.8306, 0.7883], ["Mg", 0.8222, 0.7778, 0.8768], ["Mg", 0.681, 0.1128, 0.2479], ["Al", 0.072, 0.4985, 0.6294], ["Al", 0.4828, 0.2343, 0.6578], ["O", 0.1513, 0.8421, 0.8247], ["O", 0.9671, 0.6951, 0.3942], ["Mg", 0.2832, 0.3684, 0.7506], ["O", 0.7986, 0.2805, 0.5491], ["Al", 0.1285, 0.2035, 0.2739], ["Al", 0.6191, 0.9504, 0.0117], ["Al", 0.4117, 0.5818, 0.7486], ["Al", 0.1141, 0.6718, 0.4133], ["O", 0.2783, 0.9064, 0.649], ["O", 0.8379, 0.3179, 0.792], ["Mg", 0.5174, 0.3594, 0.3808], ["O", 0.339, 0.923, 0.2264], ["O", 0.5062, 0.6487, 0.8525], ["O", 0.1233, 0.25, 0.9364], ["Al", 0.8801, 0.4812, 0.128], ["O", 0.3931, 0.9878, 0.4546], ["O", 0.9074, 0.3889, 0.2521], ["Mg", 0.034, 0.4215, 0.3589], ["O", 0.3904, 0.6726, 0.4963], ["O", 0.7577, 0.0871, 0.6979], ["O", 0.6147, 0.3016, 0.682], ["O", 0.3234, 0.7067, 0.9865], ["Mg", 0.6871, 0.5464, 0.2821], ["Al", 0.2867, 0.5542, 0.9896], ["Mg", 0.9123, 0.0283, 0.6606], ["Mg", 0.5628, 0.7074, 0.5159], ["O", 0.0049, 0.5552, 0.7453], ["O", 0.2601, 0.0646, 0.8432], ["Mg", 0.2615, 0.7407, 0.5773], ["Mg", 0.2913, 0.7868, 0.1283], ["Mg", 0.6385, 0.3462, 0.1586], ["O", 0.546, 0.633, 0.0547], ["O", 0.8512, 0.1397, 0.3324], ["O", 0.2721, 0.1538, 0.2973], ["O", 0.3377, 0.4279, 0.3826], ["O", 0.376, 0.1822, 0.0114], ["O", 0.0354, 0.1308, 0.6938], ["Mg", 0.0986, 0.9394, 0.1708], ["Al", 0.8409, 0.4304, 0.5326], ["Mg", 0.167, 0.0269, 0.7154], ["O", 0.3719, 0.4752, 0.6452], ["O", 0.4101, 0.2611, 0.7854], ["O", 0.1346, 0.3635, 0.6833], ["O", 0.5983, 0.0427, 0.8887], ["Mg", 0.6218, 0.4654, 0.6114], ["O", 0.7345, 0.5019, 0.1226], ["Mg", 0.3297, 0.0898, 0.1594], ["O", 0.7597, 0.703, 0.2831], ["Mg", 0.4508, 0.3289, 0.9311], ["Al", 0.2482, 0.4657, 0.2608], ["Mg", 1.0, 0.2437, 0.8102], ["O", 0.7515, 0.8897, 0.9818], ["Mg", 0.1011, 0.2387, 0.5743], ["Mg", 0.9182, 0.7449, 0.2378], ["O", 0.0773, 0.0255, 0.3221], ["O", 0.1108, 0.2681, 0.4086], ["Al", 0.5363, 0.9499, 0.4546], ["O", 0.1274, 0.773, 0.135], ["O", 0.9798, 0.9499, 0.0584], ["O", 0.1621, 0.3559, 0.2026], ["O", 0.2967, 0.683, 0.7406], ["O", 0.5567, 0.608, 0.6661], ["O", 0.7304, 0.593, 0.8779], ["O", 0.545, 0.5035, 0.4681], ["O", 0.9765, 0.7206, 0.9355], ["Mg", 0.7312, 0.1773, 0.4429], ["O", 0.5439, 0.468, 0.2385], ["Al", 0.4641, 0.7509, 0.9513], ["Al", 0.7518, 0.244, 0.6911], ["Al", 0.9313, 0.0067, 0.3719], ["Mg", 0.8538, 0.4957, 0.7891], ["O", 0.7796, 0.5062, 0.6407], ["O", 0.1439, 0.6174, 0.5548], ["O", 0.9216, 0.4047, 0.011], ["O", 0.9875, 0.4382, 0.5208], ["O", 0.8948, 0.1388, 0.9276], ["Al", 0.8225, 0.6602, 0.4224], ["Mg", 0.503, 0.861, 0.2043], ["O", 0.6568, 0.0247, 0.4007], ["Al", 0.6457, 0.5352, 0.9995], ["O", 0.4666, 0.0743, 0.6786], ["O", 0.6499, 0.9776, 0.1588], ["Al", 0.2366, 0.1476, 0.958], ["O", 0.0131, 0.1994, 0.1682], ["O", 0.4068, 0.7004, 0.2258], ["O", 0.4992, 0.8632, 0.0426], ["Al", 0.6341, 0.6663, 0.7763], ["Mg", 0.7136, 0.8581, 0.3408], ["O", 0.4467, 0.2605, 0.5139], ["O", 0.869, 0.911, 0.2717], ["Al", 0.8829, 0.2423, 0.2187], ["O", 0.4307, 0.8701, 0.8358], ["O", 0.6954, 0.8072, 0.7596], ["Mg", 0.0901, 0.672, 0.822], ["O", 0.735, 0.7495, 0.4955], ["O", 0.2414, 0.1321, 0.5722], ["Mg", 0.0214, 0.8905, 0.9105], ["Mg", 0.0841, 0.3717, 0.0488], ["Mg", 0.2958, 0.2457, 0.4382], ["Mg", 0.0217, 0.1184, 0.0301], ["Mg", 0.2413, 0.9815, 0.3682], ["O", 0.5403, 0.8279, 0.3649], ["Mg", 0.8275, 0.9562, 0.1118], ["O", 0.573, 0.8812, 0.5851], ["Al", 0.4616, 0.5757, 0.169], ["O", 0.764, 0.225, 0.1264], ["O", 0.6313, 0.2579, 0.314], ["Mg", 0.8122, 0.2782, 0.9649], ["Al", 0.398, 0.5155, 0.4984], ["O", 0.1377, 0.5532, 0.9934], ["O", 0.1483, 0.5569, 0.3224], ["O", 0.1842, 0.0633, 0.0787], ["Mg", 0.7898, 0.0243, 0.8568], ["O", 0.331, 0.5039, 0.1314], ["Mg", 0.3667, 0.777, 0.3622]]}, "run_times": ["r²SCAN and HSE06 on the channel's crystal in our DFT code (4 atoms): 11 s on 16 vCPUs (Intel Xeon).", "melt, quench and vibrations of the glass with PET-MAD, 6 runs (132 atoms): 1,480 to 3,333 s each on 4 vCPUs (AMD EPYC, Intel Xeon).", "r²SCAN relaxation of the glass in our DFT code, 6 runs (132 atoms): 103 to 296 s each on 16 vCPUs (AMD EPYC).", "levels of the glass in our DFT code, once with HSE06 and twice with dielectric-dependent PBE0, 6 runs (132 atoms): 271 to 443 s each on 16 vCPUs (AMD EPYC).", "melt and quench of the insulator on the channel with PET-MAD, 10 runs (309 atoms): 927 to 2,450 s each on 16 vCPUs (AMD EPYC, Intel Xeon).", "r²SCAN relaxation of the stack in our DFT code, 10 runs (399 atoms): 358 to 1,023 s each on 16 vCPUs (AMD EPYC, Intel Xeon)."]}